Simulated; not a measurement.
{"formula": "Sr5Al", "space_group": "P4/mmm", "property": "orbital make-up of the electronic states", "method": {"name": "r²SCAN, with Löwdin's projections of the states", "program": "our DFT code", "known_error": "In our tests on 61 crystals, our DFT code and VASP agreed within 0.05 eV on a centre and 1 point on a share nine times in ten, but another choice of orbitals often changes a share by 10 to 60% of itself, and typically moves a centre by 0.1 eV, or by 0.3 for an early metal's d and 0.7 for a metal's p."}, "notes": ["Our DFT code projects the states on free atoms' orbitals, made orthogonal by Löwdin's method, and our own script averages over energy, so counts and shares are approximate."], "caution": "The crystal's structure or ground state is in some doubt; see the notes after the results.", "structure": {"cell": {"a": 4.024, "c": 17.465}, "sites": [["Sr", "1a", 0, 0, 0], ["Sr", "2g", 0, 0, 0.3886], ["Sr", "2h", 0.5, 0.5, 0.1924], ["Al", "1d", 0.5, 0.5, 0.5]], "relaxed_in": "r²SCAN", "starting_structure": "a calculated one from the Alexandria database"}, "values": {"filled_shells": null, "shares_at_the_fermi_level_percent": null}, "ground_state": {"method": "r²SCAN", "program": "our DFT code", "energy_above_hull_meV_per_atom": 36, "magnetic_order": "antiferromagnetic"}, "notes_on_the_results": {"notes": ["A run for this analysis departs from the ground state's: the energy differs by over 25 meV per atom and a moment differs by 0.19 μB. So one of the two isn't converged, or they are in different states. For that reason its figures, which follow, don't count as the crystal's values. Filled states per atom, of the shells that this analysis covers, with their centre, and in brackets their mean energies around the 10% and the 90% mark: Al 3p, 3.0 electrons at −1.08 eV (−2.53 to −0.21). Energies are from the Fermi level, and states are counted down to −17 eV. A shell may have gaps between its marks, and a little weight in a distant band can pull either one far out.", "A run for this analysis departs from the ground state's: the energy differs by over 25 meV per atom and a moment differs by 0.19 μB. So one of the two isn't converged, or they are in different states. For that reason its figures, which follow, don't count as the crystal's values. States at the Fermi level, per eV and per atom of each element: Sr 4d 0.257 and Al 3p 0.319. So the states there are 65% Sr 4d, 16% Al 3p and 19% in other orbitals. The d shell of Sr is wide enough to take in part of its neighbours' states, so its share can be too high. All the states, of both spins, per eV and atom: 0.330 at the Fermi level. Below it they average 1.104 over 0.3 eV and 0.837 over 1.5 eV, and above it 1.055 and 1.240. Averaged over about 0.1 eV, the curve that gives those means has 0.949 at its own Fermi level, so the figures at the Fermi level depend much on how the states are smeared and sampled. Within 1.5 eV of the Fermi level, and averaged over about 0.1 eV, that density is highest (1.66) at +1.45 eV. It is lowest (0.61) at the lower end of that range.", "The remaining notes are on the crystal's structure and ground state.", "DFT often gives a metal weak moments that the real one lacks, so this one's may not be real."]}, "run_times": {"this_property": ["Our DFT code, r²SCAN single point with density of states, 8 runs (12 atoms, 768-point k-mesh for the density of states, spin-polarised): from 77 s (243 k-points) to 3.1 min (507 k-points) on 16 vCPUs (AMD EPYC), summing to 17 min.", "Of these, the runs added for the analysis of the shells (methods run: r²SCAN) used 2.3 vCPU-hours.", "Of these, the runs added for the analysis of the Fermi level (methods run: r²SCAN) used 2.3 vCPU-hours.", "A calculation may also rest on runs that weren't added for it."]}}